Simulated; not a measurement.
{"formula": "LiScIrSb", "space_group": "F-43m", "property": "effective masses", "method": {"name": "r²SCAN without spin–orbit coupling or phonons, as the bare bands' conductivity masses, averaged over each edge's carriers at 300 K", "program": "The DFT code and BoltzTraP2 26.3.1", "known_error": "In our tests against HSE06 with spin–orbit coupling, r²SCAN's mean masses were 8% off for the electrons of 12 semiconductors and 13% off for the holes of nine, which were mostly too light."}, "notes": ["The distance to the next band is the least at one k-point, among the states within 0.1 eV of the edge.", "Coordinates of k are in the reciprocal axes of the conventional cell."], "caution": "The crystal's structure or ground state is in some doubt; see the notes after the results.", "values": {"electron_mass_mₑ": 1.3, "electron_density_of_states_mass_mₑ": 1.5, "effective_density_of_conduction_states_at_300_K_per_cm3": 4.5e+19, "conduction_bottom_at": "Γ", "distance_to_the_next_conduction_band_eV": 0.88, "hole_mass_mₑ": 0.33, "hole_density_of_states_mass_mₑ": 2.2, "effective_density_of_valence_states_at_300_K_per_cm3": 8.4e+19, "valence_top_at": "near k = (0.23, 0.23, 0)", "distance_to_the_next_valence_band_eV": 0.24}, "structure": {"cell": {"a": 6.415}, "sites": [["Li", "4a", 0, 0, 0], ["Sc", "4c", 0.25, 0.25, 0.25], ["Ir", "4b", 0.5, 0.5, 0.5], ["Sb", "4d", 0.75, 0.75, 0.75]], "relaxed_in": "r²SCAN", "starting_structure": "a calculated one from the Open Quantum Materials Database"}, "ground_state": {"method": "r²SCAN", "program": "dft", "energy_above_hull_meV_per_atom": 37, "magnetic_order": "none"}, "notes_on_the_results": {"notes": ["The remaining notes are on the crystal's structure and ground state.", "Without spin–orbit coupling, a narrow gap in r²SCAN of a compound of Sb, Te, Hg or Tl can be too wide as well as too narrow."]}, "run_times": {"this_property": ["r²SCAN single point with band energies, 7 runs (4 atoms, 5×5×5 k-mesh): from 3 s (bands at 35 k-points) to 11 s (bands at 320 k-points) on 4 vCPUs (Intel Xeon), summing to 49 s.", "BoltzTraP2, band interpolation and Boltzmann transport (4 atoms, 4 bands, 568 irreducible k-points): 28 s on 4 vCPUs (Intel Xeon).", "Together these used 5.1 vCPU-minutes."]}}